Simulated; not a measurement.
{"formula": "La2Sc4Si3O2", "space_group": "I4/mmm", "property": "magnetic ground state among collinear orders", "method": {"name": "r²SCAN", "program": "dft", "known_error": "On metals with no moment on V to Ni or in an f shell in our tests, it told rightly whether a magnet has a net moment or is an antiferromagnet in 4 of 7, gave moments to 7 of 18 that have no magnetic order, and made weak magnets' moments several times too large. Its competing phases and elements may have used any of our builds. Put on one zero, their energies agreed within 0.13 meV per atom in nine of ten, but about one magnetic run in fifty ended in another state."}, "notes": ["The moments are spins alone, and a site's is that within a sphere whose radius is about 0.4 of its atom's shortest bond.", "The polarisation is averaged over about 0.1 eV.", "r²SCAN can give a metal moments that are too large, or that the real one lacks, and can choose the wrong order."], "caution": "Some of these results are doubtful; see the notes after them.", "values": {"magnetic_order": "ferromagnetic", "kind_of_order_is_decided_in_this_method": false, "net_moment_μB_per_formula_unit": 1.48, "magnetisation_T": 0.079, "site_moments_μB": {"La": 0.12, "Sc": 0.04}, "spin_polarisation_at_fermi_level_percent": 7, "list_of_orders": [{"order": "parallel spins", "energy_meV_per_magnetic_atom": 0}, {"order": "no moments", "energy_meV_per_magnetic_atom": 79}]}, "structure": {"cell": {"a": 4.307, "c": 23.643}, "sites": [["La", "4e", 0, 0, 0.3049], ["Sc", "8g", 0, 0.5, 0.0761], ["Si", "2a", 0, 0, 0], ["Si", "4e", 0, 0, 0.1608], ["O", "4e", 0, 0, 0.4164]], "relaxed_in": "r²SCAN", "starting_structure": "a calculated one from the Alexandria database"}, "ground_state": {"method": "r²SCAN", "program": "dft", "energy_above_hull_meV_per_atom": 37}, "notes_on_the_results": {"notes": ["A rougher run with slight opposed spins ended close enough in energy to parallel spins that those may not be the lowest, so the kind of order isn't decided.", "By their coarse meshes of k-points, the list's energies can be several meV off.", "This is the lowest state found from six collinear starts. The list's distances and energies, per La, are from rougher runs with fewer k-points, on the structure relaxed from parallel spins. With the two compared states relaxed and with the full k-points, the best other state lies 61 meV per La higher. Most of the moment lies outside the spheres of the atoms that count as magnetic, so these energies aren't couplings between those atoms' spins. One rougher run, whose opposed spins are slight within the atomic spheres, ended 13.3 meV per La above parallel spins, and isn't counted among the other states. So parallel spins may lead by less or not at all."]}}